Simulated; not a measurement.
{"formula": "SrIn2SnBi2", "space_group": "Pmc2_1", "property": "orbital make-up of the electronic states", "method": {"name": "r²SCAN+rVV10, with Löwdin's projections of the states", "program": "our DFT code", "known_error": "In our tests on 61 crystals, our DFT code and VASP agreed within 0.05 eV on a centre and 1 point on a share nine times in ten, but another choice of orbitals often changes a share by 10 to 60% of itself, and typically moves a centre by 0.1 eV, or by 0.3 for an early metal's d and 0.7 for a metal's p."}, "notes": ["Our DFT code projects the states on free atoms' orbitals, made orthogonal by Löwdin's method, and our own script averages over energy, so counts and shares are approximate.", "A shell's centre is the mean energy of the middle 80% of its filled states, over all its element's atoms, and its marks are the means around their 10% and 90% points. Its count includes its share of the bonds, so a formally empty shell has one too.", "Energies are from the Fermi level, and states are counted down to −17 eV. A shell may have gaps between its marks, so its centre is a mean and needn't be a level. Weight in a distant band can pull a mark far out, and the centre too.", "Densities of states are of both spins, and are converged to about 5%, except beside narrow peaks and in dips. Those at the Fermi level are averaged over about 0.1 eV, so beside a steep edge they take in its tail.", "The rest of the states lies in shells that aren't named, such as most elements' outer s, or in no orbital, as between the atoms. Most metals' empty p shells aren't projected on, so their neighbours' counts and shares take in part of that weight.", "The empty d shell of Sr is projected on for the shares, and not for the counts.", "The d shell of Sr is wide enough to take in part of the neighbours' states, so its weight at the Fermi level can be too high.", "These states are calculated without spin–orbit coupling, which would split Bi 6p, In 5p and Sn 5p."], "caution": "The crystal's structure or ground state is in some doubt; see the notes after the results.", "structure": {"cell": {"a": 4.743, "b": 10.766, "c": 7.616}, "sites": [["Sr", "2a", 0, 0.1083, 0], ["In", "2a", 0, 0.3175, 0.3474], ["In", "2b", 0.5, 0.416, 0.0801], ["Sn", "2b", 0.5, 0.1968, 0.6851], ["Bi", "2a", 0, 0.3824, 0.7396], ["Bi", "2b", 0.5, 0.0969, 0.3164]], "relaxed_in": "r²SCAN+rVV10", "starting_structure": "a calculated one from the Alexandria database"}, "values": {"filled_shells": {"In 5s": {"electrons_per_atom": 1.6, "centre_eV": -4.59, "lower_mark_eV": -6.8, "upper_mark_eV": -1.1}, "In 5p": {"electrons_per_atom": 1.6, "centre_eV": null, "lower_mark_eV": null, "upper_mark_eV": -0.6}, "Sn 5s": {"electrons_per_atom": 1.7, "centre_eV": -6.9, "lower_mark_eV": -9.5, "upper_mark_eV": -2.0}, "Sn 5p": {"electrons_per_atom": 2.5, "centre_eV": -2.77, "lower_mark_eV": null, "upper_mark_eV": -0.8}, "Bi 6s": {"electrons_per_atom": 1.8, "centre_eV": -10.97, "lower_mark_eV": -11.9, "upper_mark_eV": -5.6}, "Bi 6p": {"electrons_per_atom": 3.5, "centre_eV": -2.69, "lower_mark_eV": -6.2, "upper_mark_eV": -0.9}}, "states_at_the_fermi_level_per_eV_per_atom": 0.28, "mean_states_per_eV_per_atom_in_ranges_from_the_fermi_level": {"−1.5 to 0 eV": 0.44, "−0.3 to 0 eV": 0.29, "0 to 0.3 eV": 0.42, "0 to 1.5 eV": 0.57}, "shares_at_the_fermi_level_percent": {"In 5p": 30, "Bi 6p": 23, "Sn 5p": 17, "Sr 4d": 11, "In 5s": 7, "Sn 5s": 4, "Bi 6s": 4, "the rest": 4}, "states_at_the_fermi_level_per_eV_per_atom_of_its_element": {"Sr 4d": 0.18, "In 5s": 0.062, "In 5p": 0.25, "Sn 5s": 0.068, "Sn 5p": 0.29, "Bi 6s": 0.032, "Bi 6p": 0.19}}, "ground_state": {"method": "r²SCAN+rVV10", "program": "our DFT code", "energy_above_hull_meV_per_atom": 144, "magnetic_order": "none"}, "notes_on_the_results": {"notes": ["Part of In 5p lies far down, among the s bands, which pull its lower mark down to −9.9 eV, and can pull its centre too, which comes out at −3.35 eV, so neither is given as a value.", "Part of Sn 5p lies far down, among the s bands, which pull its lower mark down to −7.9 eV, so that isn't given as a value.", "Within 1.5 eV of the Fermi level the density of states, per eV and atom and averaged over about 0.1 eV, is highest (0.77) at +1.05 eV. Within 1.5 eV of the Fermi level it is lowest (0.25) at −0.05 eV.", "The remaining notes are on the crystal's structure and ground state.", "The crystal's relaxation moved far from the starting structure."]}, "run_times": {"this_property": ["Our DFT code, r²SCAN+rVV10 single point with density of states, 2 runs (12 atoms, 160 k-points, 756-point k-mesh for the density of states): 67 s to 3.5 min each on 16 vCPUs.", "Of these, the runs added for the analysis of the shells (methods run: r²SCAN+rVV10) used 56 vCPU-minutes.", "Of these, the runs added for the analysis of the Fermi level (methods run: r²SCAN+rVV10) used 18 vCPU-minutes.", "A calculation may also rest on runs that weren't added for it."]}}